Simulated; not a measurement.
{"formula": "Mg2RhZn", "space_group": "Pm", "property": "orbital make-up of the electronic states", "method": {"name": "r²SCAN, with Löwdin's projections of the states", "program": "our DFT code", "known_error": "In our tests on 61 crystals, our DFT code and VASP agreed within 0.05 eV on a centre and 1 point on a share nine times in ten, but another choice of orbitals often changes a share by 10 to 60% of itself, and typically moves a centre by 0.1 eV, or by 0.3 for an early metal's d and 0.7 for a metal's p."}, "notes": ["Our DFT code projects the states on free atoms' orbitals, made orthogonal by Löwdin's method, and our own script averages over energy, so counts and shares are approximate.", "A shell's centre is the mean energy of the middle 80% of its filled states, over all its element's atoms, and its marks are the means around their 10% and 90% points. Its count includes its share of the bonds, so a formally empty shell has one too.", "In our tests against measurement (in arXiv:1505.05245 and arXiv:2007.11150), r²SCAN put the d states of Zn and Cd 1.6 to 3.2 eV too high.", "Energies are from the Fermi level, and states are counted down to −12 eV, or −17 for Zn 3d. A shell may have gaps between its marks, so its centre is a mean and needn't be a level. Weight in a distant band can pull a mark far out, and the centre too.", "Densities of states are of both spins, and are converged to about 5%, except beside narrow peaks and in dips. Those at the Fermi level are averaged over about 0.1 eV, so beside a steep edge they take in its tail."], "caution": "Some of these results are doubtful; see the notes after them.", "structure": {"cell": {"a": 5.253, "b": 4.429, "c": 5.48, "beta": 97.44}, "sites": [["Mg", "1a", 0, 0, 0], ["Mg", "1a", 0.4604, 0, 0.7186], ["Mg", "1b", 0.2277, 0.5, 0.4136], ["Mg", "1b", 0.7257, 0.5, 0.1886], ["Rh", "1a", 0.9337, 0, 0.498], ["Rh", "1b", 0.2624, 0.5, 0.9127], ["Zn", "1a", 0.4681, 0, 0.2186], ["Zn", "1b", 0.7909, 0.5, 0.6974]], "relaxed_in": "r²SCAN", "starting_structure": "a calculated one from the Alexandria database"}, "values": {"filled_shells": {"Rh 4d": {"electrons_per_atom": 8.9, "centre_eV": -2.27, "lower_mark_eV": -3.7, "upper_mark_eV": -1.3}, "Zn 3d": {"electrons_per_atom": 10.0, "centre_eV": -7.48, "lower_mark_eV": -7.7, "upper_mark_eV": -7.3}}, "states_at_the_fermi_level_per_eV_per_atom": 0.3, "mean_states_per_eV_per_atom_in_ranges_from_the_fermi_level": {"−1.5 to 0 eV": 0.42, "−0.3 to 0 eV": 0.3, "0 to 0.3 eV": 0.33, "0 to 1.5 eV": 0.31}, "shares_at_the_fermi_level_percent": {"Rh 4d": 31, "the rest": 69}, "states_at_the_fermi_level_per_eV_per_atom_of_its_element": {"Rh 4d": 0.37, "Zn 3d": 0.005}}, "ground_state": {"method": "r²SCAN", "program": "our DFT code", "energy_above_hull_meV_per_atom": 49, "magnetic_order": "none"}, "notes_on_the_results": {"notes": ["Within 1.5 eV of the Fermi level the density of states, per eV and atom and averaged over about 0.1 eV, is highest (0.86) at the lower end of that range. Within 1.5 eV of the Fermi level it is lowest (0.27) at the upper end of that range.", "The rest of the states lies in shells that aren't named, such as most elements' outer s, or in no orbital, as between the atoms. At the Fermi level it is so large that the named shells are a poor description. Most metals' empty p shells aren't projected on, so their neighbours' counts and shares take in part of that weight.", "The remaining notes are on the crystal's structure and ground state.", "The crystal lies 49 meV per atom above another structure of this formula, one from OQMD in space group Cmcm."]}, "run_times": {"this_property": ["Our DFT code, r²SCAN single point with density of states (8 atoms, 392 k-points, 2,340-point k-mesh for the density of states): 52 s on 16 vCPUs (Intel Xeon)."]}}